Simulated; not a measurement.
{"formula": "Y3Mg3Pt2Cu", "space_group": "P-62m", "property": "phonon-limited electrical resistivity", "method": {"name": "Harmonic phonons and their coupling to the electrons by linear response in r²SCAN, without spin–orbit coupling, and then the Boltzmann equation, whose result our own script scales to the converged plasma energy", "program": "dft", "known_error": "In our tests it gave 0.35 to 1.6 times the measured resistivities of 37 compounds, and typically 0.85 times."}, "notes": ["The mesh of phonons stands for a supercell 12 Å wide. The electrons' smearing of 0.4 eV, with which the phonons were calculated, can hide a weak charge-density wave. For the sums over the Fermi surface, the phonons and their coupling were interpolated onto a much denser mesh.", "The resistivity that is given without an axis is the inverse of the conductivity's mean over directions, the mean free path is a mean too, and the plasma energy a root mean square.", "Spin–orbit coupling is left out, which may matter with Pt.", "In our tests on 20 superconductors, λ in r²SCAN was typically 1.5 times the value inferred from experiment."], "caution": "Some of these results are doubtful; see the notes after them.", "values": {"resistivity_300K_microohm_cm": 36, "resistivity_by_axis_300K_microohm_cm": {"a": 57, "c": 21}, "resistivity_rise_300K_percent_per_K": 0.35, "resistivity_77K_microohm_cm": 6.8, "resistivity_of_8nm_wire_along_best_of_three_axes_300K_microohm_cm": 26, "current_weighted_mean_free_path_300K_nm": 5.2, "drude_lifetime_300K_fs": 9.2, "electronic_thermal_conductivity_by_wiedemann_franz_300K_W_per_m_K": 20, "plasma_energy_eV": 3.8, "plasma_energy_by_axis_eV": {"a": 3.0, "c": 5.0}, "root_mean_square_fermi_speed_1e6_m_per_s": 0.41, "states_of_both_spins_at_fermi_level_per_eV_per_atom": 0.72, "electron_phonon_coupling_lambda": 0.45, "transport_electron_phonon_coupling": 0.44, "phonon_energy_below_which_half_of_the_transport_coupling_lies_meV": 12, "phonon_energy_below_which_half_of_the_resistivity_at_77K_lies_meV": 11}, "structure": {"cell": {"a": 7.457, "c": 3.956}, "sites": [["Y", "3f", 0.4161, 0, 0], ["Mg", "3g", 0.7569, 0, 0.5], ["Pt", "2d", "1/3", "2/3", 0.5], ["Cu", "1a", 0, 0, 0]], "relaxed_in": "r²SCAN", "starting_structure": "a calculated one from the Open Quantum Materials Database"}, "ground_state": {"method": "r²SCAN", "program": "dft", "energy_above_hull_meV_per_atom": 0, "magnetic_order": "none"}, "notes_on_the_results": {"notes": ["In μΩ cm, the resistivity is 1207 times the transport coupling, λ_tr, over the square of the plasma energy in eV, times 0.97 for how fully 300 K excites the phonons, and times 1.02 for the rest: the current favours the states that scatter least, and the bands change within kT of the Fermi level. The rise with temperature and the value at 77 K are by Ziman's formula, which at 77 K lay 10 to 80% above the full Boltzmann equation in our tests.", "The wire is a square one along c, the best of three directions at right angles, whose walls scatter every electron diffusely. Wires in other directions may differ: in our two tests on cubic metals, they gave up to 7% more in NiAl, and about twice as much in ReO₃.", "The mean free path isn't scaled to the converged plasma energy, and its convergence with the mesh for the Fermi surface wasn't checked. With an eighth of the points on the mesh for the Fermi surface, the resistivity comes out within 1%, and the wire's differs by 1%. The full mesh's density of states is within 3% of the converged one. The phonons' own mesh wasn't refined. At q = (0, 0, 0.5) and q = (0.5, 0, 0.5) in the reciprocal axes of the cell that is given, where a distortion would double the primitive cell, the phonons are merely interpolated, so an instability there could be missed."]}, "run_times": {"this_property": ["r²SCAN single point, 2 runs (9 atoms): 5 s (54 k-points) and 29 s (588 k-points) on 4 vCPUs (Intel Xeon).", "r²SCAN relaxation (9 atoms, 250 k-points, 5 steps): 53 s on 4 vCPUs (Intel Xeon).", "r²SCAN relaxation (9 atoms, 588 k-points, 6 steps): 21 s on 16 vCPUs (Intel Xeon).", "r²SCAN DFPT electron–phonon coupling with its ground state, Boltzmann resistivity and Eliashberg equations (9 atoms, 324 k-points, 12-point q-mesh, 6,144-point fine k- and q-mesh): 9.2 min on 60 vCPUs (Intel Xeon).", "Together these used 9.4 vCPU-hours."]}}